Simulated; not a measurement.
{"material": "amorphous SiO₂/largely crystalline HfO₂ with an oxide layer of 50% Ho and 50% Lu", "family": "dipole layers between amorphous silica and largely crystalline hafnia", "design": {"dopant": "Lu", "codopant": "Ho", "share": 50}, "added_cations_1e14_per_cm2": {"Ho": 3.63, "Lu": 3.63}, "method": "Learned potentials made this structure. NEP89 quenched the two films, and PET-MAD relaxed them, and then, with every mass set to 25 u, melted the middle of the stack at 5000 K, held it at 3200 K for 4.5 ps, cooled it to 1400 K in 9 ps and then to 100 K, and relaxed it. r²SCAN in our DFT code at 500 eV (PAW, Γ point, dipole correction) then relaxed it for up to 12 steps, towards 0.12 eV/Å. Atoms tagged 0 stayed where the potentials put them, and those tagged 2 moved as one body. The undoped stacks' and crystalline oxides' values were calculated beforehand in our DFT code, with the same PAW files. A threshold shift is the vacuum step of a blank, which is the same stack with a layer of HfO₂, less this stack's. The learned potential is poor for open 4f shells, so it melted Y in place of Ho, and only the DFT relaxation tells the two apart. There Ho is trivalent, with its 4f electrons held in the core, so their levels are left out of the gap.", "check_against_measurements": "This method missed its check: for six elements, differences between mean shifts were 0.32 V off, where 0.25 was allowed and predicting no change gives 0.44. That supports a large change's direction, and not its size. The other quantities are unchecked. No measured shift was compared for Ho. No measured shift was compared for Lu.", "limits": "There is no silicon channel, gate metal or fixed charge, and the layer was put at the interface by hand. The potentials have no explicit long-range electrostatics. PET-MAD's energies favour large dipoles more than r²SCAN's do, so it probably exaggerates differences between layers. The slab's free faces can set its gap. The melt's height is fixed by an assumed volume for each oxide, which the added thickness mostly repeats.", "note": "This is one small glass. Its step scatters from glass to glass by 0.6 to 1.2 V, depending on the layer, so only the mean of many is a prediction. A state's shares are as our DFT code divides it among the atoms, and another division would give other shares.", "caution": "Some of these results are doubtful; see the notes after them.", "zero_of_the_shifts": "The blank only adds HfO₂ to HfO₂, which should shift nothing, yet its vacuum step lies 0.26 ± 0.05 V from that of the stack with no layer, for an unknown cause. So the zero of these shifts is unsure by about that much, and those from the blank were mostly more negative than the measured ones. This layer's mean shift is negative from the blank and positive from the stack with no layer, so the calculation doesn't show which way it moves a threshold.", "threshold_shift_of_all_cells_V": {"mean": -0.219, "standard_error": 0.072, "cells": 128, "mean_from_the_stack_with_no_layer": 0.046}, "r2SCAN": {"vacuum_step_hafnia_less_silica_eV": -1.075, "slab_gap_eV": 4.0, "highest_filled_state_shares": {"O": 0.95, "Si": 0.0, "Hf": 0.05, "Lu": 0.0, "Ho": 0.0}, "lowest_empty_state_shares": {"O": 0.53, "Si": 0.06, "Hf": 0.01, "Lu": 0.02, "Ho": 0.37}, "threshold_shift_V": -0.87, "largest_force_left_eV_per_angstrom": 0.06, "dopants": {"Ho": {"effective_coordination_number": 4.93, "oxygen_bond_angstrom": 2.185, "share_of_its_oxygens_on_Si": 0.43, "share_of_its_oxygens_on_Hf": 0.67}, "Lu": {"effective_coordination_number": 4.88, "oxygen_bond_angstrom": 2.169, "share_of_its_oxygens_on_Si": 0.56, "share_of_its_oxygens_on_Hf": 0.44}}, "Si_O_Si_bridges": 39, "oxygens_on_one_Si": 18, "O_O_bonds": 0}, "structure_from_the_learned_potentials": {"cell_angstrom": [10.5, 10.5, 29.0], "elements": "O O O O O Si Si O Si Si Si Si O O O O O O Si O O O Si O Si Si O Si Si O O O O O O Si O O O O Si O O O O Si Si Si O O O Si Si Si O O O O O O O Si O O O Si O O Si Si O O Hf Hf O Hf Hf O Hf O O O O O Hf O O O O Hf O O Hf Hf Hf Hf Hf O Hf O O Hf Hf O O O O O O O O Hf O O Hf O Hf O O O O O Hf O O Hf O O O O O Hf O O O O Hf O Hf O O O Hf O O O Lu O Ho O O Ho O O O Lu Lu O O Ho Lu Ho O O", "tags": "11100010101011010011110001001100010111001110101101010011110111000111000021212112221112111112212111112221211122222222222121111112212221112112122211111111111111111111", "positions_angstrom": [[7.524, 0.838, 9.706], [1.183, 7.936, 9.519], [1.615, 9.834, 16.194], [3.056, 2.138, 5.19], [9.836, 2.84, 7.482], [6.588, 8.017, 8.439], [8.28, 7.759, 10.522], [6.633, 6.939, 7.235], [2.752, 8.245, 9.233], [5.746, 5.693, 6.747], [4.601, 4.522, 13.407], [9.728, 3.36, 5.928], [8.771, 9.357, 10.577], [7.542, 6.564, 18.308], [7.892, 8.933, 8.284], [2.088, 2.537, 16.062], [4.562, 0.267, 6.357], [6.863, 2.815, 7.422], [5.216, 0.392, 13.321], [8.798, 2.906, 14.737], [5.299, 1.275, 11.94], [3.482, 8.398, 10.662], [1.737, 2.535, 6.023], [1.404, 1.349, 7.099], [3.181, 6.99, 6.602], [0.26, 6.621, 9.638], [0.522, 5.616, 8.431], [4.098, 9.515, 7.223], [0.095, 9.348, 16.474], [5.994, 10.064, 16.375], [2.936, 9.624, 8.375], [5.341, 8.984, 8.113], [10.031, 4.957, 6.053], [0.549, 1.697, 9.601], [1.696, 6.51, 6.201], [9.779, 3.134, 13.483], [10.34, 7.927, 15.754], [2.169, 8.4, 12.998], [3.284, 7.019, 8.237], [5.412, 4.876, 8.108], [1.944, 3.715, 15.017], [7.174, 2.948, 11.67], [6.127, 4.631, 13.961], [1.871, 3.975, 6.792], [2.51, 0.19, 11.732], [6.883, 3.196, 5.828], [9.284, 6.826, 15.145], [9.745, 5.967, 12.348], [3.531, 8.483, 6.101], [10.266, 6.468, 13.811], [0.426, 2.668, 5.067], [3.142, 9.225, 12.049], [5.512, 3.273, 8.222], [0.095, 1.511, 8.055], [6.734, 7.555, 10.008], [6.832, 0.318, 13.77], [0.384, 6.0, 11.166], [9.213, 6.997, 9.458], [6.562, 4.777, 5.698], [4.317, 0.89, 14.561], [8.524, 6.978, 11.926], [8.43, 10.23, 9.048], [9.449, 0.382, 7.957], [4.343, 6.039, 6.022], [8.344, 2.953, 5.22], [5.646, 2.776, 11.307], [5.321, 2.796, 9.735], [7.835, 7.34, 14.725], [0.892, 5.282, 6.893], [4.426, 1.811, 5.98], [4.299, 2.592, 7.404], [5.72, 2.302, 5.132], [7.386, 1.769, 23.503], [0.363, 2.727, 19.774], [2.133, 0.626, 23.922], [0.411, 7.945, 19.836], [3.886, 1.776, 23.502], [5.631, 1.636, 19.726], [7.398, 4.188, 15.797], [2.13, 5.879, 23.93], [0.383, 3.029, 21.923], [9.133, 8.319, 23.871], [7.434, 9.316, 18.473], [9.229, 6.827, 20.094], [7.379, 2.828, 19.687], [5.638, 0.625, 23.925], [2.209, 4.201, 20.243], [5.55, 9.456, 20.272], [6.381, 2.455, 15.837], [5.698, 10.46, 18.526], [9.042, 4.17, 20.167], [0.381, 5.554, 22.115], [3.881, 7.029, 23.5], [9.072, 0.15, 18.696], [9.134, 9.687, 22.393], [3.844, 7.952, 19.786], [7.425, 7.884, 19.852], [5.703, 4.107, 20.216], [9.231, 5.45, 18.499], [7.611, 3.958, 17.903], [9.131, 5.877, 23.933], [0.383, 1.772, 23.503], [5.635, 9.69, 22.397], [0.449, 6.583, 18.218], [5.633, 5.881, 23.929], [4.042, 1.08, 17.637], [9.283, 10.343, 16.292], [2.241, 1.732, 19.902], [7.386, 0.304, 22.105], [5.633, 3.068, 23.877], [9.134, 3.064, 23.885], [2.132, 9.693, 22.393], [2.13, 8.32, 23.866], [0.382, 8.28, 21.913], [7.384, 7.026, 23.502], [0.382, 0.307, 22.107], [9.133, 4.436, 22.41], [7.393, 3.027, 21.924], [5.63, 8.322, 23.872], [3.993, 9.216, 18.175], [3.884, 8.281, 21.914], [5.92, 5.446, 16.261], [2.084, 5.392, 18.583], [2.077, 9.355, 20.188], [8.979, 1.641, 20.081], [7.413, 0.728, 15.811], [2.094, 6.81, 20.118], [7.388, 8.276, 21.915], [3.882, 5.554, 22.117], [4.63, 9.443, 12.825], [3.887, 0.307, 22.109], [5.633, 4.442, 22.407], [2.135, 3.067, 23.877], [3.695, 6.547, 18.228], [0.394, 4.074, 18.322], [0.218, 1.289, 18.343], [0.382, 7.028, 23.499], [9.864, 1.816, 12.502], [3.925, 2.808, 19.823], [9.132, 0.621, 23.923], [9.24, 9.398, 20.297], [7.385, 5.553, 22.116], [2.13, 4.44, 22.406], [3.885, 3.029, 21.92], [9.068, 5.513, 16.122], [3.845, 3.872, 18.096], [2.343, 6.966, 14.467], [4.025, 7.83, 15.382], [1.369, 1.855, 11.483], [0.104, 9.191, 18.126], [9.337, 4.425, 12.588], [2.087, 0.181, 18.432], [4.038, 6.034, 13.434], [3.528, 3.66, 14.334], [4.544, 3.793, 11.958], [4.205, 2.62, 16.263], [5.762, 6.831, 14.693], [5.608, 6.963, 20.036], [7.477, 1.257, 17.921], [7.917, 0.975, 11.785], [3.826, 9.774, 15.977], [5.604, 5.491, 18.423], [0.924, 3.343, 13.746], [1.801, 5.197, 15.598]]}, "structure_after_r2SCAN": {"cell_angstrom": [10.5, 10.5, 29.0], "elements": "O O O O O Si Si O Si Si Si Si O O O O O O Si O O O Si O Si Si O Si Si O O O O O O Si O O O O Si O O O O Si Si Si O O O Si Si Si O O O O O O O Si O O O Si O O Si Si O O Hf Hf O Hf Hf O Hf O O O O O Hf O O O O Hf O O Hf Hf Hf Hf Hf O Hf O O Hf Hf O O O O O O O O Hf O O Hf O Hf O O O O O Hf O O Hf O O O O O Hf O O O O Hf O Hf O O O Hf O O O Lu O Ho O O Ho O O O Lu Lu O O Ho Lu Ho O O", "tags": "11100010101011010011110001001100010111001110101101010011110111000111000021212112221112111112212111112221211122222222222121111112212221112112122211111111111111111111", "positions_angstrom": [[7.509, 0.845, 9.688], [1.206, 7.929, 9.549], [1.671, 9.885, 16.073], [3.056, 2.138, 5.19], [9.836, 2.84, 7.482], [6.588, 8.017, 8.439], [8.288, 7.776, 10.502], [6.633, 6.939, 7.235], [2.766, 8.245, 9.235], [5.746, 5.693, 6.747], [4.625, 4.631, 13.314], [9.728, 3.36, 5.928], [8.769, 9.374, 10.567], [7.594, 6.606, 18.186], [7.892, 8.933, 8.284], [2.13, 2.586, 15.938], [4.562, 0.267, 6.357], [6.863, 2.815, 7.422], [5.222, 0.472, 13.27], [8.819, 2.851, 14.7], [5.258, 1.374, 11.913], [3.535, 8.409, 10.64], [1.737, 2.535, 6.023], [1.404, 1.349, 7.099], [3.181, 6.99, 6.602], [0.262, 6.627, 9.63], [0.522, 5.616, 8.431], [4.098, 9.515, 7.223], [0.149, 9.415, 16.358], [6.038, 10.176, 16.27], [2.936, 9.624, 8.375], [5.341, 8.984, 8.113], [10.031, 4.957, 6.053], [0.547, 1.706, 9.594], [1.696, 6.51, 6.201], [9.786, 3.125, 13.443], [10.4, 7.979, 15.656], [2.173, 8.447, 12.934], [3.284, 7.019, 8.237], [5.412, 4.876, 8.108], [1.979, 3.754, 14.888], [7.199, 2.976, 11.634], [6.151, 4.73, 13.871], [1.871, 3.975, 6.792], [2.521, 0.212, 11.657], [6.883, 3.196, 5.828], [9.333, 6.88, 15.062], [9.735, 5.962, 12.312], [3.531, 8.483, 6.101], [10.299, 6.519, 13.73], [0.426, 2.668, 5.067], [3.165, 9.264, 12.001], [5.512, 3.273, 8.222], [0.095, 1.511, 8.055], [6.739, 7.555, 10.001], [6.839, 0.386, 13.686], [0.363, 5.949, 11.128], [9.23, 7.037, 9.43], [6.562, 4.777, 5.698], [4.33, 0.982, 14.502], [8.515, 6.962, 11.884], [8.425, 10.235, 9.046], [9.449, 0.382, 7.957], [4.343, 6.039, 6.022], [8.344, 2.953, 5.22], [5.664, 2.846, 11.28], [5.334, 2.785, 9.716], [7.885, 7.409, 14.662], [0.892, 5.282, 6.893], [4.426, 1.811, 5.98], [4.299, 2.592, 7.404], [5.72, 2.302, 5.132], [7.449, 1.774, 23.373], [0.428, 2.757, 19.654], [2.196, 0.631, 23.793], [0.468, 7.972, 19.71], [3.948, 1.781, 23.373], [5.714, 1.66, 19.632], [7.42, 4.266, 15.704], [2.193, 5.884, 23.801], [0.446, 3.034, 21.794], [9.196, 8.324, 23.742], [7.493, 9.369, 18.344], [9.288, 6.85, 19.97], [7.443, 2.864, 19.574], [5.701, 0.631, 23.796], [2.279, 4.211, 20.123], [5.613, 9.474, 20.139], [6.402, 2.544, 15.749], [5.754, 10.508, 18.42], [9.101, 4.196, 20.04], [0.444, 5.56, 21.986], [3.944, 7.034, 23.37], [9.136, 0.196, 18.588], [9.197, 9.692, 22.264], [3.901, 7.983, 19.659], [7.483, 7.922, 19.716], [5.758, 4.131, 20.088], [9.29, 5.49, 18.387], [7.647, 4.015, 17.79], [9.194, 5.882, 23.803], [0.445, 1.777, 23.374], [5.697, 9.696, 22.268], [0.513, 6.625, 18.096], [5.696, 5.887, 23.8], [4.072, 1.177, 17.604], [9.347, 10.404, 16.16], [2.299, 1.745, 19.805], [7.448, 0.309, 21.975], [5.695, 3.073, 23.748], [9.197, 3.069, 23.756], [2.195, 9.698, 22.264], [2.193, 8.326, 23.736], [0.445, 8.286, 21.783], [7.447, 7.032, 23.373], [0.445, 0.313, 21.978], [9.196, 4.442, 22.281], [7.455, 3.032, 21.794], [5.692, 8.327, 23.742], [4.048, 9.276, 18.056], [3.947, 8.286, 21.784], [5.954, 5.525, 16.178], [2.149, 5.428, 18.489], [2.136, 9.374, 20.054], [9.039, 1.667, 19.97], [7.48, 0.838, 15.732], [2.153, 6.83, 20.01], [7.451, 8.281, 21.786], [3.945, 5.559, 21.987], [4.639, 9.518, 12.782], [3.949, 0.312, 21.98], [5.696, 4.447, 22.278], [2.198, 3.072, 23.748], [3.754, 6.593, 18.112], [0.464, 4.115, 18.216], [0.29, 1.325, 18.235], [0.444, 7.034, 23.37], [9.86, 1.827, 12.434], [3.985, 2.812, 19.692], [9.195, 0.626, 23.794], [9.3, 9.417, 20.164], [7.448, 5.558, 21.986], [2.193, 4.445, 22.277], [3.948, 3.034, 21.791], [9.129, 5.551, 16.009], [3.9, 3.938, 17.993], [2.347, 7.058, 14.441], [4.055, 7.902, 15.323], [1.36, 1.857, 11.464], [0.17, 9.245, 18.004], [9.293, 4.444, 12.626], [2.144, 0.213, 18.343], [4.046, 6.132, 13.372], [3.562, 3.731, 14.214], [4.597, 3.933, 11.854], [4.24, 2.695, 16.185], [5.794, 6.923, 14.624], [5.665, 6.993, 19.91], [7.55, 1.32, 17.804], [7.92, 1.016, 11.753], [3.875, 9.843, 15.894], [5.654, 5.524, 18.332], [0.94, 3.348, 13.637], [1.798, 5.235, 15.451]]}, "notes_on_the_results": {"known_limit": "Where our DFT code holds a lanthanide's 4f shell in the core, it uses pslibrary's PAW files with an added f projector. That projector was set by agreement with VASP, so a repeat in VASP isn't wholly independent. "}, "run_times": ["melt and quench of 2 cells with the learned potential PET-MAD, 64 runs (164 atoms): 3,390 to 8,119 s each on 4 vCPUs (AMD EPYC).", "r²SCAN relaxation in our DFT code, 128 runs (164 atoms): 139 to 1,400 s each on 16 vCPUs (AMD EPYC, Intel Xeon).", "HSE06 single point in our DFT code, 4 runs (164 atoms): 642 to 1,086 s each on 16 vCPUs (AMD EPYC, Intel Xeon)."]}